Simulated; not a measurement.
{"formula": "RuS2", "space_group": "Pa-3", "property": "point defect", "of": {"defect": "P on S's site"}, "method": {"name": "HSE06 supercell at one k-point, with the atoms held where r²SCAN left them after a search in PBEsol, and corrected for its size", "program": "VASP 6.6.1, with our DFT code for the band gap and the permittivities, and pydefect 0.10.1 for the correction", "known_error": "Only two deep acceptors' levels were checked, which were 0.06 and 0.13 eV deeper than measured."}, "notes": ["Charges from +1 to −1 were calculated, in a supercell of 48 atoms whose images lie 9.8 Å apart. There, at one mean-value k-point, away from Γ, VASP relaxed six defect structures with PBEsol, and then, with r²SCAN, the best at each charge that the defect held. A relaxation stops, often at its first step in the second functional, once it is predicted to gain under 4 meV more in the first or 8 meV in the second, and that gain is counted. One that runs out of steps may have up to 50 meV left. The size correction (after Kumagai and Oba) uses a static permittivity of 17.5.", "Only the nearest neighbours are listed, so longer bonds may be left out."], "caution": "Some of these results are doubtful; see the notes after them.", "values": {"host_band_gap_eV": 1.73, "stable_charges": [0, -1], "transition_levels": [{"charges": "0/-1", "above_valence_band_eV": null, "below_conduction_band_eV": null}]}, "structure": {"cell": {"a": 5.632}, "sites": [["Ru", "4a", 0, 0, 0], ["S", "8c", 0.3879, 0.3879, 0.3879]], "relaxed_in": "r²SCAN", "starting_structure": "a measured one from the Crystallography Open Database"}, "ground_state": {"method": "r²SCAN", "program": "our DFT code", "energy_above_hull_meV_per_atom": 0, "magnetic_order": "none"}, "notes_on_the_results": {"notes": ["VASP then ran HSE06 on two of the defect's structures and on the perfect cell, with the atoms held. Those are the states that were stable in r²SCAN or might become so, and the hybrid hasn't tested any other charge. The valence-band top is the perfect cell's highest level, moved by r²SCAN's step from its k-point to the true top, and the gap of 1.7 eV is HSE06's by our DFT code.", "A carrier is widely spread in the hybrid. In so small a cell its exchange with itself and the size correction then make its level too deep, so that isn't settled. In our tests such acceptors came out 0.15 to 0.35 eV deeper than measured.", "As the Fermi level rises through the gap, the defect's charge goes from 0 to −1. (0/−1) isn't settled, and came out 0.59 eV above the valence-band top and 1.14 eV below the conduction-band bottom. No positive state was found to be stable in the gap.", "Counting from the valence-band top, the study from r²SCAN's energies, in the same gap, has (0/−1) shallow, about 0.056 eV from the valence-band top by a hydrogen-like model.", "At a charge of −1, it has 1 S at 2.16 Å and 3 Ru at 2.37 Å, where S had 1 S at 2.19 Å and 3 Ru at 2.36 Å. At a charge of 0, with one unpaired electron and 57% of the atoms' spin on three Ru, it has 1 S at 2.16 Å and 3 Ru at 2.33 to 2.39 Å, where S had 1 S at 2.19 Å and 3 Ru at 2.36 Å.", "At a charge of 0, HSE06 leaves a force of 0.9 eV/Å, net of any in the perfect cell, on an atom, so that state might gain up to some tenths of an eV by relaxing. At a charge of 0 a carrier has a wide orbital, which in so small a cell gains up to 0.18 eV too much by exchange with itself, so it may be bound that much less.", "The remaining notes are on the crystal's structure and ground state.", "An estimate puts this formula's other structure higher. It rests on a stored DFT result in ABINIT's r²SCAN, shifted by a fit to the scale of our DFT code's r²SCAN. Only the shift depends on a structure that a learned potential relaxed.", "At its size, the gap in r²SCAN is typically 20 to 40% too narrow, by our tests, and can be under half the real one."]}, "run_times": {"this_property": ["Our DFT code, r²SCAN single point (12 atoms, 54 k-points): 6 s on 4 vCPUs (AMD EPYC).", "Our DFT code, HSE06 single point with band energies (12 atoms, 5×5×5 k-mesh, bands at 3 k-points): 54 s on 16 vCPUs (AMD EPYC).", "Our DFT code, r²SCAN single point with band energies (12 atoms, 5×5×5 k-mesh, bands at 4 k-points): 6 s on 4 vCPUs (AMD EPYC).", "Our DFT code, r²SCAN DFPT Γ-point phonons, permittivity and Born charges with their ground state (12 atoms, 128 k-points, further k-points of its own for the field's response): 30 s on 16 vCPUs (AMD EPYC).", "pydefect, finite-size charge corrections, 7 runs: 2 to 3 s each on 4 vCPUs (AMD EPYC), summing to 17 s.", "Its runs, timed or not, include those on the perfect crystal, and the semilocal search for the defect's structures."]}}